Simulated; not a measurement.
{"formula": "BaNi4O8", "space_group": "R-3m", "property": "effective masses", "method": {"name": "r²SCAN+U without spin–orbit coupling or phonons, as the bare bands' conductivity masses, averaged over each edge's carriers at 300 K", "program": "The DFT code and BoltzTraP2 26.3.1"}, "notes": ["A carrier's mass is the harmonic mean over directions.", "The distance to the next band is the least at one k-point, among the states within 0.1 eV of the edge.", "The masses are averaged over magnetic domains.", "The moments are held in their order, which a real crystal may have lost at 300 K. Another order, even of nearly the same energy, can halve or double a heavy mass.", "These masses can depend strongly on the U, and with the same U two codes differed by a quarter in one of our tests. Real carriers in such a crystal may hop as small polarons, which are left out.", "The remaining notes are on the crystal's structure and ground state.", "In our tests on oxides of divalent Mn or Ni, the gap in r²SCAN with a U was mostly too narrow, by up to 1.8 eV.", "r²SCAN+U can choose the wrong magnetic order, or give one to a crystal that really has none."], "caution": "Some of these results are doubtful; see the notes after them.", "structure": {"cell": {"a": 5.674, "c": 19.098}, "sites": [["Ba", "3a", 0, 0, 0], ["Ni", "3b", 0, 0, 0.5], ["Ni", "9d", 0.5, 0, 0.5], ["O", "6c", 0, 0, 0.2167], ["O", "18h", 0.1565, 0.8435, 0.1151]], "relaxed_in": "r²SCAN+U (U = 2.4 eV on Ni)", "starting_structure": "a calculated one from the Materials Project"}, "values": {"electron_mass_mₑ": 3.1, "electron_masses_by_direction_mₑ": {"in the ab plane": 2.1, "along c": 46}, "electron_density_of_states_mass_mₑ": 8.6, "effective_density_of_conduction_states_at_300_K_per_cm3": 6.3e+20, "distance_to_the_next_conduction_band_of_its_spin_eV": 0.0, "hole_mass_mₑ": 4.0, "hole_masses_by_direction_mₑ": {"in the ab plane": 2.8, "along c": 22}, "hole_density_of_states_mass_mₑ": 5.9, "effective_density_of_valence_states_at_300_K_per_cm3": 3.6e+20, "distance_to_the_next_valence_band_of_its_spin_eV": 0.12}, "ground_state": {"method": "r²SCAN+U", "program": "dft", "energy_above_hull_meV_per_atom": 41, "magnetic_order": "antiferromagnetic"}, "notes_on_the_results": {"notes": ["The gap of these bands, 0.47 eV, is well under HSE06's, 1.59, but HSE06 can overstate the gaps of such compounds, so either may be the nearer.", "The real crystal may be a metal, without these band edges.", "The magnetic cell is twice as large as the crystal's primitive cell. That folds the bands, so the next band can be the same one, brought from another wavevector."], "on_the_method": {"known_error": "We have no test on magnets or on bands as narrow as its electrons' and holes', whose masses depend strongly on the functional and the U, and whose real carriers often hop as small polarons."}}, "run_times": {"this_property": ["r²SCAN+U single point with band energies, 7 runs (26 atoms, 128 k-points, spin-polarised): from 77 s (bands at 1 k-point) to 6.2 min (bands at 266 k-points) on 16 vCPUs, summing to 23 min.", "BoltzTraP2, band interpolation and Boltzmann transport (26 atoms, 16 bands, 661 irreducible k-points): 42 s on 4 vCPUs (AMD EPYC).", "Together these used 6.2 vCPU-hours."]}}